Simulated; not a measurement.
{"formula": "Rb3KAu2H6", "space_group": "P-3m1", "property": "refractive index and optical absorption", "method": {"name": "r²SCAN by independent particles, moved to HSE06's gap, without excitons, local fields, phonons or spin–orbit coupling", "program": "dft", "known_error": "In our tests on 54 crystals with direct gaps over 1.2 eV, it missed the refractive index measured below the gap by 3% on average, while Abbe numbers were about a quarter too high, and absorption near the edge was often only half the measured."}, "notes": ["If p, d or f levels of Au form a band edge, spin–orbit coupling mixes them, which can brighten a weak or forbidden transition, though not one that parity forbids, and can shrink the spread between polarisations.", "The onsets share the error of HSE06's gap. In our tests on 150 semiconductors to which it gave 1 to 4 eV, HSE06 missed the measured gap by 0.3 eV on average, and was up to about 1 eV too narrow in ionic ones.", "The remaining notes are on the crystal's structure and ground state.", "The gap in r²SCAN is typically 20 to 30% too narrow, by our tests."], "caution": "Some of these results are doubtful; see the notes after them.", "values": {"refractive_index_at_long_wavelengths": 1.83, "electronic_permittivity": 3.36, "refractive_index_at_589_nm": 1.92, "refractive_index_at_589_nm_by_polarisation": {"across c": 1.97, "along c": 1.82}, "birefringence_at_long_wavelengths": 0.117, "birefringence_at_589_nm": 0.145, "abbe_number": 11, "onset_of_direct_absorption_at_1_per_μm_eV": 3.18, "onset_above_band_gap_eV": 0.34, "onset_of_direct_absorption_at_10_per_μm_eV": 3.49, "direct_absorption_at_589_nm_per_μm": 0, "efficiency_of_an_ideal_solar_cell_0.5_μm_thick_by_direct_absorption_percent": 3.1}, "structure": {"cell": {"a": 6.435, "c": 7.525}, "sites": [["Rb", "1a", 0, 0, 0], ["Rb", "2d", "1/3", "2/3", 0.2766], ["K", "1b", 0, 0, 0.5], ["Au", "2d", "1/3", "2/3", 0.7378], ["H", "6i", 0.1796, 0.8204, 0.736]], "relaxed_in": "r²SCAN", "starting_structure": "a calculated one from the Alexandria database"}, "ground_state": {"method": "r²SCAN", "program": "dft", "energy_above_hull_meV_per_atom": 46, "magnetic_order": "none"}, "notes_on_the_results": {"notes": ["Every transition is moved up by 0.63 eV, which makes the least direct gap 2.85 eV, as in HSE06. That is also its band gap, to within 0.02 eV.", "The transition across r²SCAN's least direct gap, at Γ, is weak: its Kane energy 2|p|²/m is 0.05 eV, as a mean over polarisations (0.07 across c and 0.00 along c). That is summed over the 2 transitions within about 0.03 eV of the lowest. The first transition at that point whose mean Kane energy is 1 eV or more lies 1.01 eV higher.", "Direct absorption that is under 1 per μm, but can still matter in a thick piece, begins at the least direct gap of 2.85 eV.", "Some polarisation reaches 1 per μm at 3.17 eV, and at 3.25 eV all of them do, a spread of 0.08 eV. By axis, it is first reached at 3.17 eV across c and 3.25 eV along c.", "Up to 10 eV, the mean ε₂, smoothed by 0.1 eV, has peaks of 5.1 at 6.0 eV and 2.2 at 8.7 eV.", "Sunlight (AM1.5G) offers 2.8 mA/cm² above the band gap of 2.84 eV, of which a film 500 nm thick on a mirror, with no reflection at its front, absorbs 1.3. With only the radiative loss of a perfect absorber with that gap, a film's efficiency would be 3.1%.", "Spin–orbit coupling, which is left out, narrows the least direct gap by 0.06 eV, and may move the onsets by as much."]}, "run_times": {"this_property": ["HSE06 single point with band energies (12 atoms, 36 k-points, bands at 4 k-points): 7 s on 16 vCPUs (AMD EPYC).", "r²SCAN single point with independent-particle optics (12 atoms, 100 k-points, 91 bands, k·p interpolation between the k-points): 32 s on 4 vCPUs (Intel Xeon).", "r²SCAN single point with independent-particle optics (12 atoms, 100 k-points, 1 k-point for the optics, 21 empty bands): 11 s on 4 vCPUs (Intel Xeon).", "Together these used 4.7 vCPU-minutes."]}}